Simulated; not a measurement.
{"formula": "GaTe", "space_group": "P-6m2", "property": "second-order optical susceptibility", "method": {"name": "r²SCAN perturbation theory to third order, for the electrons at low frequency with the ions held, on the structure from r²SCAN+rVV10", "program": "The DFT code, with our own scripts for the figures over directions", "known_error": "In our tests on CdTe, ZnGeP₂, GaAs and ZnO, whose gaps in r²SCAN are under 1.5 eV, the largest entries were 1.2, 1.2, 1.35 and 3.2 times those measured with infrared light (ZnO's by Zu et al., arXiv:2304.14532), and a smaller entry was far rougher."}, "notes": ["The response has local fields but no excitons, and keeps r²SCAN's own gap, which is about 0.7 eV on its k-mesh, though a mesh can miss the band edges.", "d is half of χ⁽²⁾, in Voigt's notation with x along a and z along c. Symmetry, and Kleinman's at low frequency, gives the entries that aren't listed, and all change sign in the inverted crystal.", "A powder's d is Kurtz and Perry's root mean square over orientations, which ignores phase matching. The largest d is a size, without its sign.", "A direction in square brackets is a lattice vector's.", "The values leave out spin–orbit coupling.", "The remaining notes are on the crystal's structure and ground state.", "Without spin–orbit coupling, a narrow gap in r²SCAN+rVV10 of a compound of Sb, Te, Hg or Tl can be too wide as well as too narrow."], "structure": {"cell": {"a": 4.071, "c": 16.916}, "sites": [["Ga", "2g", 0, 0, 0.0717], ["Ga", "2h", "1/3", "2/3", 0.4283], ["Te", "2g", 0, 0, 0.354], ["Te", "2i", "2/3", "1/3", 0.1461]], "relaxed_in": "r²SCAN+rVV10", "starting_structure": "a calculated one from the Alexandria database"}, "values": {"powder_d_pm_per_V": 37.6, "largest_d_with_pump_and_harmonic_polarised_alike_pm_per_V": 54.5, "light_polarised_for_that_d": "along [1 −1 0]", "d_pm_per_V": {"d22": -54.5}, "refractive_indices_for_light_polarised": {"across c": 3.051, "along c": 2.654}, "miller_ratio_pm_per_V": 0.087}, "ground_state": {"method": "r²SCAN+rVV10", "program": "dft", "energy_above_hull_meV_per_atom": 0, "magnetic_order": "none"}, "notes_on_the_results": {"notes": ["Miller's ratio is the powder's d over the cube of the mean linear susceptibility. The run bounds its own numerical error at 0.03 pm/V in an entry of d."]}, "run_times": {"this_property": ["r²SCAN DFPT Raman tensors and χ⁽²⁾ with their ground state (8 atoms, 72 k-points, 432-point k-mesh for the density and further k-points of its own for the field's response): 4.4 min on 16 vCPUs (AMD EPYC)."]}}